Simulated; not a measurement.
{"formula": "La5Nb2O12", "space_group": "C2/m", "property": "a calculation that gave no result", "of": {"calculation": "a search for hops in a learned potential", "settings": {"ion": "O", "by": "vacancy"}}, "method": {"name": "a search for hops in a learned potential, for the crystal as relaxed in r²SCAN", "program": "UPET 0.3.1, and the DFT code"}, "notes": ["The remaining notes are on the crystal's structure and ground state.", "r²SCAN can choose the wrong magnetic order, or give one to a crystal that really has none."], "caution": "The crystal's structure or ground state is in some doubt; see the notes after the results.", "structure": {"cell": {"a": 12.962, "b": 6.118, "c": 7.857, "beta": 107.49}, "sites": [["La", "2a", 0, 0, 0], ["La", "4i", 0.3078, 0, 0.1408], ["La", "4i", 0.3085, 0, 0.6691], ["Nb", "4h", 0, 0.2334, 0.5], ["O", "4i", 0.0016, 0, 0.6853], ["O", "4i", 0.4989, 0, 0.6723], ["O", "8j", 0.1561, 0.2496, 0.0789], ["O", "8j", 0.1577, 0.261, 0.5776]], "relaxed_in": "r²SCAN", "starting_structure": "a calculated one from the Alexandria database"}, "ground_state": {"method": "r²SCAN", "program": "dft", "energy_above_hull_meV_per_atom": 13, "magnetic_order": "antiferromagnetic"}, "notes_on_the_results": {"notes": ["No barrier is given for O by vacancies, since the search in the learned potential failed to reach the saddle of a hop that may decide the barrier. So DFT had no sound path to calculate. The search ran in the learned potential PET-OMat, in a supercell of 76 atoms that repeats every 10.0 Å, with the crystal's lattice held. The vacancy and its saddles were then relaxed again in a cell of 304 atoms (17.1 Å), whose energies are given. The potential has no notion of charge. In PET-OMat the perfect supercell is slightly unstable: relaxed from small random shifts, its atoms end up to 0.11 Å from their sites, and its energy falls by 4.9 meV per atom, or 0.37 eV in all. The hops are those of the distorted supercell, with one of each kind standing for the rest. The vacancy is lowest at O3. It is 0.34 eV higher at O4, 0.50 eV higher at O2 and 0.68 eV higher at O1. Energies are counted from the vacancy's lowest form. The vacancy's lowest hops are one from O4 to O4, of 2.92 Å along b, with its saddle at 0.81 eV (1.05 in the smaller cell); one from O2 to O1, of 3.06 Å along b, at 0.96 eV; one from O4 to O1, of 2.90 Å, at 1.13 eV (0.84 in the smaller cell); one from O4 to O1, of 2.92 Å, at 1.20 eV (0.91 in the smaller cell); one from O1 to O1, of 2.90 Å along c, at 1.26 eV. Of 27 candidate hops, 13 were followed to a saddle, and 1 of those proved to be several hops in a row. As the potential relaxes them, without DFT, the hops that it followed to a saddle cross the crystal along b at 0.96 eV, which is at best an upper limit. That figure doesn't count as a value. Halfway along, and roughly relaxed by the potential in the smaller cell, 2 hops whose saddles weren't reached lie at 0.89 eV and 0.92 eV. The search broke down there, so that is no result. Every barrier, place, length and energy here, but the perfect crystal's, comes from structures that the learned potential relaxed and DFT didn't. Fixed settings of the search for hops, unless a run says otherwise: BFGS relaxes the defect's forms to 0.015 eV/Å or for 150 steps, whichever comes first. Each hop is first relaxed halfway along, in up to 5 of the roomiest ways past the atoms in between. Only hops that may bear on a barrier, and a few more, get a band, by one of those ways. Another way gets one only if its middle lies below that band's top, so a lower way can be missed. A band starts with 5 to 9 images between its ends, and has springs of 1 eV/Å² and the improved tangent. FIRE moves it to 0.3 eV/Å or for 25 steps, and then, with its top image climbing and looser limits for the others, to 0.04 eV/Å or for 80 steps. A band that passes a resting place is split there. A top image that hasn't settled is then moved on its own, by BFGS. A hop is given up if its ends relax to other places, if over 0.12 eV/Å is left on its top image, or if an atom jumps over 2.2 Å between images. In a larger cell BFGS relaxes each form and saddle to 0.01 eV/Å or for 110 steps, with a saddle kept from moving along its unstable mode, or along its band if none is found. It counts as lost there if its fastest atom's distance to one of its 4 nearest neighbours changes by over 0.3 Å. Any band still running 120 minutes into the search is stopped, and so is any relaxation at 180 minutes. Fixed settings of the denser bands in PET-OMat: up to 12 hops that still have no saddle, and may decide the easiest path or the barrier that was asked for, get such bands from two starts, and keep the lower. Those have 7 to 35 images between their ends, whatever number the run has set, and springs of 5 eV/Å². FIRE moves them whole for up to 250 steps, and only then do their top images climb, by BFGS. They are given up 220 minutes into the search, and in this potential the search's other two limits on time are 180 minutes longer than usual. Within one search, any second potential only recalculates the energies, with no atom moved, and its figures aren't given here.", "The remaining notes are on the crystal's structure and ground state.", "Where a spin is spread over several atoms, as here, the gap in r²SCAN was typically about half of HSE06's in our tests."]}, "run_times": {"this_calculation": ["The learned potential PET-OMat, relaxations and nudged elastic bands for a vacancy's hops, then single points of the smaller cell in MACE-MPA-0 (75 atoms, at least 13 paths, minima and saddles relaxed again with 303 atoms): 93 min on 16 vCPUs (AMD EPYC)."]}}